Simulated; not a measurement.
{"formula": "NaZn2AlSe4", "space_group": "I-42m", "property": "electric field gradients and quadrupole couplings", "method": {"name": "r²SCAN+rVV10", "program": "dft", "known_error": "In our tests on 74 crystals, 83 quadrupole couplings of various elements lay typically 10% from the measured ones, and within 25% four times in five, though small ones can be far off."}, "notes": ["The gradients are for atoms at rest. Vzz is the tensor's principal value of largest size. A coupling is the size of eQVzz/h, for the isotope's tabulated quadrupole moment Q (Stone, IAEA, INDC(NDS)-0833, 2021).", "The remaining notes are on the crystal's structure and ground state.", "The gap in r²SCAN+rVV10 is typically 20 to 30% too narrow, by our tests."], "structure": {"cell": {"a": 5.963, "c": 10.886}, "sites": [["Na", "2a", 0, 0, 0], ["Zn", "4d", 0, 0.5, 0.25], ["Al", "2b", 0, 0, 0.5], ["Se", "8i", 0.2257, 0.2257, 0.3683]], "relaxed_in": "r²SCAN+rVV10", "starting_structure": "a calculated one from the Alexandria database"}, "values": {"sites": {"Na": {"Vzz_1e21_V_per_m2": 0.58, "asymmetry": 0.0, "isotope": "23Na", "quadrupole_coupling_size_MHz": 1.45, "highest_NQR_line_MHz": 0.726}, "Zn": {"Vzz_1e21_V_per_m2": 2.27, "asymmetry": 0.0, "isotope": "67Zn", "quadrupole_coupling_size_MHz": 6.69, "highest_NQR_line_MHz": 2.01}, "Al": {"Vzz_1e21_V_per_m2": -0.66, "asymmetry": 0.0, "Vzz_axis": "along c", "isotope": "27Al", "quadrupole_coupling_size_MHz": 2.35, "highest_NQR_line_MHz": 0.704}, "Se": {"Vzz_1e21_V_per_m2": -19.9, "asymmetry": 0.05}}}, "ground_state": {"method": "r²SCAN+rVV10", "program": "dft", "energy_above_hull_meV_per_atom": 55, "magnetic_order": "none"}, "notes_on_the_results": {"notes": ["By Löwdin's projections, Al's p orbital along the axis of Vzz holds 0.58 electrons, and the two across it 0.55 each on average. These counts move charge from anions to cations, so they compare only between sites with like neighbours, and to about 0.03 electron. In our tests an imbalance of under 0.2 electron followed the gradient poorly."]}, "run_times": {"this_property": ["r²SCAN+rVV10 single point with electric field gradients (8 atoms, 200 k-points): 17 s on 4 vCPUs (AMD EPYC).", "r²SCAN+rVV10 single point (8 atoms, 200 k-points): 20 s on 4 vCPUs (AMD EPYC).", "Together these used 2.5 vCPU-minutes."]}}